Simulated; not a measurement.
{"formula": "SiC", "space_group": "F-43m", "property": "point defect", "of": {"defect": "Hf on Si's site"}, "method": {"name": "DD-RSH-CAM supercell at one k-point, with the atoms relaxed from where r²SCAN left them after a search in PBEsol, and corrected for its size, with r²SCAN's changes of energy in a larger supercell of 144 atoms", "program": "VASP 6.6.1, with our DFT code for the band gap and the permittivities, and pydefect 0.10.1 for the correction", "known_error": "Only four levels of V to Ni in semiconductors were checked, which were 0.5 eV from measured ones on average and up to 1.2; those tests had no larger supercell, no relaxation in the hybrid and no 4d or 5d guest. This method failed a later check on impurities of many sorts, though it would have passed without the cases in Ge. It missed 6 of 24 measured levels, and we allowed at most a fifth. With each missed one put at a band edge, it was off by 19% of the gap on average, and a guess of mid-gap by 28%. That leaves out 82 more, which it hadn't settled or hadn't been run for. Of the 17 in hosts other than Ge it missed 3, and was off by 14%, against that guess's 25%."}, "notes": ["VASP then relaxed the perfect cell and one of the defect's structures in DD-RSH-CAM, on the same lattice. The perfect cell's atoms hardly moved. The valence-band top is the perfect cell's highest level, moved by r²SCAN's step from its k-point to the true top, and the gap of 2.5 eV is DD-RSH-CAM's by our DFT code. DD-RSH-CAM's share of exact exchange falls from 100% at short range to 15% at long range, which is the inverse of the crystal's electronic permittivity, and is half way between at 0.3 Å.", "Where Hf has a partly filled d or f shell, its levels are less sure, since its starting structures and spins come from semilocal functionals, and a hybrid too can misplace such a shell.", "An electron that might trap itself beside it wasn't sought. Only the nearest neighbours are listed, so longer bonds may be left out.", "Spin–orbit coupling is left out, though it is strong in the 5d shell of Hf, so any level or spin that involves that shell is less sure.", "The remaining notes are on the crystal's structure and ground state.", "The gap in r²SCAN is typically 20 to 30% too narrow, by our tests."], "values": {"host_band_gap_eV": 2.46, "stable_charges": [0], "transition_levels": []}, "structure": {"cell": {"a": 4.356}, "sites": [["Si", "4a", 0, 0, 0], ["C", "4c", 0.25, 0.25, 0.25]], "relaxed_in": "r²SCAN", "starting_structure": "a measured one from the Crystallography Open Database"}, "ground_state": {"method": "r²SCAN", "program": "our DFT code", "energy_above_hull_meV_per_atom": 0, "magnetic_order": "none"}, "notes_on_the_results": {"notes": ["Charges from +2 to −2 were calculated, in a supercell of 72 atoms whose images lie 9.7 Å apart. There, at one mean-value k-point, away from Γ, VASP relaxed 14 defect structures with PBEsol, and then, with r²SCAN, the best at each charge that the defect held. A relaxation stops, often at its first step in the second functional, once it is predicted to gain under 4 meV more in the first or 8 meV in the second, and that gain is counted. One that runs out of steps may have up to 50 meV left. The size correction (after Kumagai and Oba) uses a static permittivity of 9.8.", "With r²SCAN, VASP also relaxed the states that are stable or nearly so in a larger supercell, of 144 atoms whose images lie 12.7 Å apart, and corrected them likewise. That changed their energies by +0.02 eV at 0. DD-RSH-CAM wasn't run in that cell, and its energies at those charges are given the same changes.", "The defect is neutral at every Fermi level, with no level found in the gap. No positive state was found to be stable in the gap. No negative state was found to be stable in the gap.", "Counting from the valence-band top, the study from r²SCAN's energies, in HSE06's gap of 2.2 eV, has no level in the gap.", "At a charge of 0, it has 4 C at 2.08 Å, where Si had 4 C at 1.89 Å.", "The defect's own relaxation in DD-RSH-CAM gained 0.00 eV at 0.", "The functionals r²SCAN, HSE06 and DD-RSH-CAM agree that this defect stays neutral, with no donor or acceptor level. These results aren't independent: each hybrid starts from r²SCAN's structures and spins and tries no other charge, and r²SCAN takes HSE06's band edges.", "Across a series of dopants on Si's site in this crystal, r²SCAN, HSE06 and DD-RSH-CAM mostly agree on the trend of the levels that all three give as values. Among 16 dopants, 63 pairs of those levels have the same charges and lie at least 5% of the gap apart in some functional, and all three put 58 of these pairs in the same order. That leaves out any level that one of them doesn't settle, on which they may agree less. On whether a dopant can turn positive, negative, both or neither anywhere in the gap, they agree for 14 of the 20 whose stable charges all three give."]}, "run_times": {"this_property": ["Our DFT code, r²SCAN DFPT permittivity and Born charges with their ground state (2 atoms, 432 k-points, further k-points of its own for the field's response): 5 s on 4 vCPUs (Intel Xeon Platinum 8488C).", "Our DFT code, RPA@r²SCAN dielectric matrix at one q-point with its ground state (2 atoms, 16 k-points, 186 empty bands, 150 eV screening cutoff): 2 s on 4 vCPUs (Intel Xeon).", "Our DFT code, DD-RSH-CAM single point (2 atoms, 432 k-points): 3 s on 16 vCPUs (AMD EPYC).", "Our DFT code, DD-RSH-CAM's screened stand-in single point with band energies (2 atoms, 432 k-points, bands at 1 k-point): 5 s on 16 vCPUs (AMD EPYC).", "Our DFT code, r²SCAN single point (2 atoms, 432 k-points): 3 s on 4 vCPUs (AMD EPYC).", "Our DFT code, HSE06 single point with band energies (2 atoms, 432 k-points, bands at 1 k-point): 4 s on 16 vCPUs (AMD EPYC).", "Our DFT code, r²SCAN single point with band energies (2 atoms, 10×10×10 k-mesh, bands at 4 k-points): 3 s on 4 vCPUs (AMD EPYC).", "Our DFT code, r²SCAN DFPT Γ-point phonons, permittivity and Born charges with their ground state (2 atoms, 432 k-points, further k-points of its own for the field's response): 5 s on 4 vCPUs (AMD EPYC).", "pydefect, finite-size charge corrections, 13 runs: 2 s each on 4 vCPUs, summing to 26 s.", "Its runs, timed or not, include those on the perfect crystal, and the semilocal search for the defect's structures."]}}